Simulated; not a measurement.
{"formula": "Sc2Fe3Ru", "space_group": "R-3m", "property": "magnetic moments under pressure", "method": {"name": "r²SCAN, from cells of slightly less and more volume with the shape and atoms relaxed, at 0 K", "program": "dft", "known_error": "In our tests of r²SCAN on three strongly magnetic metals, the net moment's fall with pressure was within 12% of the measured one in two of them, but three times too small in YFe₂, and in 29 crystals whose d ln m/d ln V was 1 or more, another meta-GGA found no magnetic order in half, and typically differed by a factor of two in the rest."}, "notes": ["The remaining notes are on the crystal's structure and ground state.", "r²SCAN puts the magnetic metals Cr, Fe and Co too low in energy beside many of their compounds, so one that has been made can seem unstable, most of all where that element is among its competing phases.", "r²SCAN can give a metal moments that are too large, or that the real one lacks, and can choose the wrong order."], "caution": "The crystal's structure or ground state is in some doubt; see the notes after the results.", "values": {"log_moment_slope_with_log_volume": 1.06, "hydrostatic_bulk_modulus_GPa": 131}, "structure": {"cell": {"a": 5.009, "c": 12.543}, "sites": [["Sc", "6c", 0, 0, 0.3748], ["Fe", "9d", 0.5, 0, 0.5], ["Ru", "3a", 0, 0, 0]], "relaxed_in": "r²SCAN", "starting_structure": "a calculated one from the Alexandria database"}, "ground_state": {"method": "r²SCAN", "program": "dft", "energy_above_hull_meV_per_atom": 1, "magnetic_order": "ferrimagnetic"}, "notes_on_the_results": {"notes": ["With 2% less and more volume (steps of 0.02 in ln V), and the shape and atoms relaxed, in the same magnetic order, the pressure changes by +2.70 and −2.55 GPa, which is a bulk modulus of 131 GPa. Each 1% of volume changes a by 0.37% and c by 0.27%.", "The integral of the spin density's size, which is 1.87 μB per atom, changes by −2.24% when squeezed and by +2.01% when stretched, so d ln m/d ln V is 1.06. The net moment changes by −0.096 and +0.074 μB per formula unit.", "The remaining notes are on the crystal's structure and ground state.", "Learned potentials relaxed some other structures of this formula and put them higher, and DFT didn't calculate them, so one may still be lower."]}, "run_times": {"this_property": ["r²SCAN relaxation in a fixed cell, 5 runs (6 atoms, 1,024 k-points, spin-polarised): from 8 s (1 step) to 18 s (2 steps) on 16 vCPUs (AMD EPYC), summing to 72 s."]}}